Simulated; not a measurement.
{"formula": "ZnAl2O4", "space_group": "Fd-3m", "property": "the optical frequencies, with the atoms that move in each", "method": {"name": "lattice dynamics at Γ, starting from the crystal as relaxed in vdW-DF2", "program": "VASP 6.6.1", "run_in": "vdW-DF2", "as_run": ["VASP calculated the vibrations at Γ from displacements in vdW-DF2, for the relaxed crystal."], "in_general": "The harmonic frequencies at the zone centre of the primitive cell are calculated in the ground state's own method and magnetic order, for a metal or an insulator. They leave out the longitudinal shift, anharmonicity and the rest of the zone, so they can't show that a crystal is stable. Against 15 or more crystals' measurements, r²SCAN's and HSE06's highest frequency was typically 2 or 3% off, more if soft. Our DFT code gives the force constants, or VASP the forces on displaced atoms, from which our own scripts take them. The scripts impose the crystal's symmetry and the acoustic sum rule, and find the modes."}, "notes": ["VASP calculated the vibrations at Γ from displacements in vdW-DF2, for the relaxed crystal."], "structure": {"origin_choice": 2, "cell": {"a": 8.274}, "sites": [["Zn", "8a", 0.125, 0.125, 0.125], ["Al", "16d", 0.5, 0.5, 0.5], ["O", "32e", 0.2649, 0.2649, 0.2649]], "relaxed_in": "vdW-DF2", "starting_structure": "a measured one from the Crystallography Open Database"}, "values": {"lowest_optical_vibration_at_Γ_in_cm⁻¹": 185, "highest_vibration_at_Γ_without_the_longitudinal_shift_in_cm⁻¹": 729}, "notes_on_the_results": {"notes": ["Optical vibrations at Γ in cm⁻¹, each with the element that has the largest share of its kinetic energy: 185 (×3, 95% Zn), 208 (×3, 57% Zn), 242 (×3, 86% Al), 327 (×3, 100% O), 365 (×2, 100% Al), 393 (×2, 100% O), 423 (×3, 86% O), 436 (×3, 60% Al), 460 (×3, 96% O), 515 (×3, 53% O), 570 (×2, 100% O), 603 (×3, 53% O), 617 (×3, 99% O), 631 (100% Al), 721 (100% O), 729 (100% O). In a polar crystal these are the transverse frequencies.", "Each element's frequency in cm⁻¹, if one of its atoms moved in every primitive cell, all in step, with the other atoms held, as a root mean square over sites and directions: Zn 208, Al 419 and O 492. The root mean square of all the frequencies at Γ, with the three acoustic ones as zero, is 441 cm⁻¹."]}, "run_times": {"this_calculation": ["VASP, vdW-DF2 forces in one displaced cell for Γ phonons, 4 runs (14 atoms, 4×4×4 k-mesh): 92 s to 2.1 min each on 16 vCPUs (AMD EPYC), summing to 7.0 min."]}}